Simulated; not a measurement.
{"formula": "Sr4BiPt4O11", "space_group": "P-1", "property": "band gap", "method": {"name": "HSE06, without phonons or spin–orbit coupling", "program": "dft", "known_error": "In our one test on a magnet of a 4d or 5d metal HSE06's gap was about 2 eV wider than the measured one, and in 44 magnetic insulators of 3d metals it missed by 0.7 eV on average."}, "notes": ["Whether the gap is direct is judged in the zone of the magnetic cell, which is twice as large as the crystal's primitive cell and folds its bands.", "Spin–orbit coupling, which is left out, may narrow or close this gap.", "In our tests on 266 insulators with bismuth, it took 0.45 eV off the gap in the median, and up to 1.7.", "The remaining notes are on the crystal's structure and ground state.", "The magnetic orders were compared without spin–orbit coupling, which is strong on Pt, and can change which is lowest.", "r²SCAN can choose the wrong magnetic order, or give one to a crystal that really has none."], "caution": "Some of these results are doubtful; see the notes after them.", "values": {"band_gap_eV": 0.78, "gap_type": "direct", "least_direct_gap_eV": 0.78, "band_gap_with_spin_orbit_eV": null, "sizes_of_the_largest_moments_within_atomic_spheres_μB": {"Pt": 0.36, "O": 0.13}}, "structure": {"cell": {"a": 5.703, "b": 9.92, "c": 10.19, "alpha": 87.89, "beta": 89.7, "gamma": 89.73}, "sites": [["Sr", "2i", 0.2483, 0.3846, 0.006], ["Sr", "2i", 0.2485, 0.0316, 0.106], ["Sr", "2i", 0.2489, 0.1222, 0.4579], ["Sr", "2i", 0.2515, 0.4744, 0.3763], ["Bi", "2i", 0.2925, 0.7457, 0.7722], ["Pt", "2i", 0.248, 0.368, 0.6788], ["Pt", "2i", 0.2494, 0.1182, 0.7762], ["Pt", "2i", 0.2506, 0.8037, 0.3978], ["Pt", "2i", 0.2518, 0.7096, 0.1487], ["O", "2i", 0.003, 0.3291, 0.5389], ["O", "2i", 0.0027, 0.5703, 0.1952], ["O", "2i", 0.0076, 0.9463, 0.3461], ["O", "2i", 0.0153, 0.1678, 0.9144], ["O", "2i", 0.2501, 0.9332, 0.8654], ["O", "2i", 0.2543, 0.6353, 0.9475], ["O", "2i", 0.3383, 0.2535, 0.2321], ["O", "2i", 0.484, 0.1663, 0.9128], ["O", "2i", 0.4957, 0.9449, 0.3493], ["O", "2i", 0.4971, 0.3299, 0.5394], ["O", "2i", 0.4958, 0.4281, 0.804]], "relaxed_in": "r²SCAN", "starting_structure": "a guess, made by putting other elements into another crystal's structure, and relaxing or resizing it with learned potentials"}, "ground_state": {"method": "r²SCAN", "program": "dft", "energy_above_hull_meV_per_atom": 2, "band_gap_eV": 0.19, "band_gap_with_spin_orbit_eV": 0.17, "magnetic_order": "antiferromagnetic"}, "notes_on_the_results": {"notes": ["HSE06 can hold up moments and open a false gap in a compound of a 4d or 5d metal that is really a metal, as many ruthenates and molybdates are.", "HSE06 with spin–orbit coupling isn't set up here for magnets. The change that the coupling makes in r²SCAN would leave a gap of 0.76 eV, but what it does to this partly filled shell there needn't hold in HSE06.", "The remaining notes are on the crystal's structure and ground state.", "The ground state's band edges weren't searched for again with spin–orbit coupling, so its gap with that may be too wide."]}, "run_times": {"this_property": ["HSE06 single point with band energies, 2 runs (80 atoms, 8 k-points, bands at 2 k-points, spin-polarised): 2.8 to 3.1 min each on 32 vCPUs (AMD EPYC).", "PBEsol+U single point, 6 runs (80 atoms, 4 k-points, spin-polarised): 11 to 29 s each on 16 vCPUs, summing to 1.7 min.", "PBEsol+U search for the lowest filling of the orbitals (80 atoms, 4 k-points, spin-polarised, light settings): 27 s on 16 vCPUs (AMD EPYC).", "Together these used 3.7 vCPU-hours."]}}